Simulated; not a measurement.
{"formula": "KTaO3", "space_group": "Pm-3m", "property": "the elastic constants, and the bulk, shear and Young's moduli", "method": {"name": "small strains, starting from the crystal as relaxed in BEEF-vdW", "program": "VASP 6.6.1", "run_in": "BEEF-vdW", "as_run": ["VASP strained the relaxed crystal, in BEEF-vdW."], "in_general": "The cell is strained slightly along each independent direction, its atoms are relaxed, and the elastic constants are read from the stresses, in the ground state's own method and magnetic order. The moduli are Hill's means for a dense polycrystal at 0 K. They say how a perfect crystal gives at first, and nothing of when it yields or breaks. Our DFT code, VASP or ABINIT gives the forces and stresses, and our own scripts fit the constants to them. Outside our DFT code they also relax the atoms, and they correct VASP's stress for its cutoff."}, "notes": ["VASP strained the relaxed crystal, in BEEF-vdW."], "values": {"bulk_modulus_in_GPa": 182, "shear_modulus_in_GPa": 122, "Young's_modulus_in_GPa": 299}, "structure": {"cell": {"a": 4.034}, "sites": [["K", "1a", 0, 0, 0], ["Ta", "1b", 0.5, 0.5, 0.5], ["O", "3c", 0, 0.5, 0.5]], "relaxed_in": "BEEF-vdW", "starting_structure": "a measured one from the Crystallography Open Database"}, "notes_on_the_results": {"notes": ["Elastic constants in GPa (atoms relaxed under strains of about 1%): C₁₁ = 400, C₁₂ = 73.0, C₄₄ = 100.", "A polycrystal, by Hill's mean: bulk modulus 182 GPa, shear modulus 122 GPa, Young's modulus 299 GPa, Poisson's ratio 0.23."]}, "run_times": {"this_calculation": ["The learned potential PET-OMat, finite-difference Hessian to precondition DFT's relaxation, 2 runs (5 atoms): 1 s each on 4 vCPUs (AMD EPYC).", "VASP, BEEF-vdW relaxation in a fixed cell for the elastic constants, 2 runs (5 atoms, 7×7×7 k-mesh, 1 step): 28 to 37 s each on 16 vCPUs (Intel Xeon).", "Together these used 17 vCPU-minutes."]}}